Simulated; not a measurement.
{"formula": "KLiPbCl6", "space_group": "P312", "property": "orbital make-up of the electronic states", "method": {"name": "r²SCAN+rVV10, with Löwdin's projections of the states", "program": "our DFT code", "known_error": "In our tests on 61 crystals, our DFT code and VASP agreed within 0.05 eV on a centre and 1 point on a share nine times in ten, but another choice of orbitals often changes a share by 10 to 60% of itself, and typically moves a centre by 0.1 eV, or by 0.3 for an early metal's d and 0.7 for a metal's p."}, "notes": ["Our DFT code projects the states on free atoms' orbitals, made orthogonal by Löwdin's method, and our own script averages over energy, so counts and shares are approximate.", "A shell's centre is the mean energy of the middle 80% of its filled states, over all its element's atoms, and its marks are the means around their 10% and 90% points. Its count includes its share of the bonds, so a formally empty shell has one too.", "Energies are from the valence-band top, and states are counted down to −17 eV. A shell may have gaps between its marks, so its centre is a mean and needn't be a level. Weight in a distant band can pull a mark far out, and the centre too.", "The shares of the highest filled and the lowest empty state are means over any states that are degenerate with them. Those within 0.3 eV can differ, since a flatter band nearby can outweigh that state.", "The rest of the states lies in shells that aren't named, such as most elements' outer s, or in no orbital, as between the atoms. Most metals' empty p shells aren't projected on, so their neighbours' counts and shares take in part of that weight.", "These states are calculated without spin–orbit coupling, which would split Pb 6p.", "The remaining notes are on the crystal's structure and ground state.", "The gap of a halide in r²SCAN+rVV10 is typically 25 to 35% too narrow, by our tests."], "structure": {"cell": {"a": 6.576, "c": 6.724}, "sites": [["K", "1a", 0, 0, 0], ["Li", "1d", "1/3", "2/3", 0.5], ["Pb", "1f", "2/3", "1/3", 0.5], ["Cl", "6l", 0.3693, -0.0001, 0.7175]], "relaxed_in": "r²SCAN+rVV10", "starting_structure": "a calculated one from the Alexandria database"}, "values": {"filled_shells": {"K 3p": {"electrons_per_atom": 6.0, "centre_eV": -10.83, "lower_mark_eV": -10.9, "upper_mark_eV": -10.8}, "Pb 6s": {"electrons_per_atom": 1.3, "centre_eV": -7.4, "lower_mark_eV": -14.1, "upper_mark_eV": -6.5}, "Pb 6p": {"electrons_per_atom": 1.6, "centre_eV": null, "lower_mark_eV": null, "upper_mark_eV": -2.4}, "Cl 3p": {"electrons_per_atom": 5.5, "centre_eV": -0.95, "lower_mark_eV": -2.6, "upper_mark_eV": -0.1}}, "shares_within_0.3_eV_of_the_valence_band_top_percent": {"Cl 3p": 99, "the rest": 1}, "shares_within_0.3_eV_of_the_conduction_band_bottom_percent": {"Cl 3p": 63, "Pb 6s": 33, "the rest": 4}, "shares_of_the_highest_filled_state_percent": {"Cl 3p": 100}, "shares_of_the_lowest_empty_state_percent": {"Cl 3p": 58, "Pb 6s": 31, "the rest": 11}}, "ground_state": {"method": "r²SCAN+rVV10", "program": "our DFT code", "energy_above_hull_meV_per_atom": 36, "magnetic_order": "none"}, "notes_on_the_results": {"notes": ["Part of Pb 6p lies far down, among the s bands, which pull its lower mark down to −13.5 eV, and can pull its centre too, which comes out at −5.90 eV, so neither is given as a value.", "The highest energy at which K 3p holds most of the states is −10.76 eV, and the next band begins 4.05 eV above that."]}, "run_times": {"this_property": ["Our DFT code, r²SCAN+rVV10 single point with density of states (9 atoms, 100 k-points, 900-point k-mesh for the density of states): 20 s on 16 vCPUs (Intel Xeon)."]}}